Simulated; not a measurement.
{"formula": "CuV3O8", "space_group": "P-1", "property": "magnetic ground state among collinear orders", "method": {"name": "r²SCAN", "program": "dft", "known_error": "On insulators without a U in our tests, it told rightly whether a magnet has a net moment or is an antiferromagnet in 124 of 135, missed measured ordered moments by 0.4 μB on average, and gave an order to 9 of 22 that really have none."}, "notes": ["The moments are spins alone, and a site's is that within a sphere whose radius is about 0.4 of its atom's shortest bond.", "A label such as V1 counts that element's sites, in the structure's order.", "r²SCAN binds monovalent Cu in oxides too weakly against divalent Cu and the metal, by about 0.1 eV for each Cu atom in our test against measurement. So it makes Cu₂O unstable against CuO and Cu, though the real one is stable."], "caution": "Some of these results are doubtful; see the notes after them.", "structure": {"cell": {"a": 4.88, "b": 5.185, "c": 6.545, "alpha": 82.53, "beta": 88.49, "gamma": 66.71}, "sites": [["Cu", "1a", 0, 0, 0], ["V", "1b", 0, 0, 0.5], ["V", "2i", 0.3659, 0.3227, 0.7257], ["O", "2i", 0.2162, 0.2367, 0.939], ["O", "2i", 0.2323, 0.2128, 0.536], ["O", "2i", 0.2357, 0.8512, 0.2595], ["O", "2i", 0.2532, 0.6918, 0.6779]], "relaxed_in": "r²SCAN", "starting_structure": "a calculated one from the Open Quantum Materials Database"}, "values": {"magnetic_order": "ferrimagnetic", "kind_of_order_is_decided_in_this_method": true, "net_moment_μB_per_formula_unit": 0.0, "site_moments_μB": {"Cu": 0.61, "V1": -0.69, "O1": 0.06, "O3": 0.06}, "list_of_orders": [{"order": "the ground state's order (spins opposed in all of the Cu–V1 pairs at 3.27 Å, none of the Cu–Cu pairs at 4.88 Å and none at 5.19 Å)", "energy_meV_per_magnetic_atom": -50}, {"order": "spins opposed in all of the Cu–V1 pairs at 3.27 Å, none of the Cu–Cu pairs at 4.88 Å and all at 5.19 Å", "energy_meV_per_magnetic_atom": -47}, {"order": "spins opposed in all of the Cu–V1 pairs at 3.27 Å, all of the Cu–Cu pairs at 4.88 Å and none at 5.19 Å", "energy_meV_per_magnetic_atom": -46}, {"order": "parallel spins", "energy_meV_per_magnetic_atom": 0}]}, "ground_state": {"method": "r²SCAN", "program": "dft", "energy_above_hull_meV_per_atom": 27}, "notes_on_the_results": {"notes": ["By their coarse meshes of k-points, the list's energies can be several meV off.", "The crystal's relaxation began in space group C2/m with 12 atoms in the primitive cell, and didn't keep that symmetry.", "Spins are opposed in all of the Cu–V1 pairs at 3.27 Å.", "This is the lowest state found from 27 collinear starts. The list's distances and energies, per magnetic atom, are from rougher runs with fewer k-points, on one structure close to the final one. With the two compared states relaxed and with the full k-points, this state lies 34 meV per magnetic atom below parallel spins. The list leaves out further states, from −45 up. The atoms that count as magnetic here are all of the Cu and 1/3 of the V.", "Parallel spins gain 121 meV per magnetic atom by a distortion that changes the crystal's symmetry, to which an opposed order led, and the comparison allows for that.", "Without a U, the gap in r²SCAN of a compound with moments on an open d shell can be several times too narrow."]}}